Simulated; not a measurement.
{"formula": "U3Ni3Sb4", "space_group": "I-43d", "property": "Bader charges", "method": {"name": "r²SCAN, with Bader's analysis of the density", "program": "our DFT code", "known_error": "In our tests on over 100 crystals, our DFT code's and VASP's mean charges of an element differed by 0.01 e in the median, and by about 0.3 e at most, in perchlorates, where our DFT code's match a calculation with all the electrons."}, "notes": ["A Bader charge is not an oxidation state: in a salt it's usually smaller, and in an alloy it also counts how the atoms share the space.", "Our own script averages the atoms' charges, and gives any maximum of the density on a bond between two like atoms of a non-metal or metalloid to those atoms.", "The values leave out spin–orbit coupling.", "The remaining notes are on the crystal's structure and ground state.", "A partly filled 5f shell has several states in r²SCAN, and a calculation can end in one that is up to 0.1 eV per atom above the lowest, with another gap and another ranking of the magnetic orders.", "The ground state's moments on uranium are the spins alone, without the orbital moments that spin–orbit coupling brings. The real moments on uranium, and their order, may be quite different, or they may vanish.", "The ground state's band edges weren't searched for again with spin–orbit coupling, so its gap with that may be too wide. The ground state's two gaps alone don't show whether spin–orbit coupling has inverted the bands.", "r²SCAN can choose the wrong magnetic order, or give one to a crystal that really has none."], "caution": "The crystal's structure or ground state is in some doubt; see the notes after the results.", "values": {"mean_charges_e": {"U": 1.49, "Ni": -0.62, "Sb": -0.66}, "mean_basin_volumes_Å3": {"U": 21.1, "Ni": 14.7, "Sb": 25.6}}, "structure": {"cell": {"a": 9.436}, "sites": [["U", "12a", 0.375, 0, 0.25], ["Ni", "12b", 0.875, 0, 0.25], ["Sb", "16c", 0.0806, 0.0806, 0.0806]], "relaxed_in": "r²SCAN", "starting_structure": "a calculated one from the Materials Project"}, "ground_state": {"method": "r²SCAN", "program": "our DFT code", "energy_above_hull_meV_per_atom": 0, "magnetic_order": "antiferromagnetic", "kind_of_order_is_decided_in_this_method": false}, "notes_on_the_results": {"notes": ["The remaining notes are on the crystal's structure and ground state.", "The magnetic order is undecided, since the lowest states are too close to rank with confidence.", "In its magnetic order, a distortion strains the crystal by up to 0.5% and shifts atoms by up to 0.04 Å, which is averaged out in the structure that is given.", "Without spin–orbit coupling, a narrow gap in r²SCAN of a compound of Sb, Te, Hg or Tl can be too wide as well as too narrow."]}, "run_times": {"this_property": ["Our DFT code, r²SCAN single point with Bader charges (40 atoms, 54 k-points, spin-polarised): 34 min on 16 vCPUs (AMD EPYC)."]}}